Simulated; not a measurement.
{"formula": "LaAg2Si2", "space_group": "P4/nmm", "property": "relaxed structure and formation energy", "method": {"name": "r²SCAN", "program": "dft", "known_error": "On alloys and other crystals with few anions or none in our tests, it missed measured formation enthalpies by 0.05 eV per atom and volumes by 1.5% on average. Its competing phases and elements may have used any of our builds. Put on one zero, their energies agreed within 0.13 meV per atom in nine of ten, but about one magnetic run in fifty ended in another state."}, "notes": ["The hull is built from a list of measured and predicted phases of these elements, in the same method. Most of those were relaxed by a learned potential and then loosely by DFT, which in a few left the potential's cell as it was.", "In our tests the cohesive energies of 22 transition metals missed by 0.4 eV per atom on average, and a compound carries its elements' errors in proportion.", "The states at the Fermi level are averaged over about 0.1 eV.", "A label such as Ag1 counts that element's sites, in the structure's order.", "The formation energy is relative to double hcp La, fcc Ag and diamond Si."], "values": {"formation_energy_eV_per_atom": -0.352, "energy_above_hull_meV_per_atom": 139, "cohesive_energy_eV_per_atom": 4.15, "band_gap_eV": 0.0, "states_at_fermi_level_per_eV_per_atom": 0.32, "unenhanced_sommerfeld_coefficient_mJ_per_K2_per_mol_of_atoms": 0.76, "density_g_per_cm3": 6.8, "volume_Å3_per_atom": 20.07, "magnetic_order": "none", "dimensions_of_bonding": 3, "is_polar": false, "nearest_neighbours_Å": {"Ag–Si": 2.5, "La–Si": 3.34}, "neighbours": {"La": "8 Si (4 at 3.34 and 4 at 3.38 Å) and 8 Ag (4 at 3.34 and 4 at 3.44 Å)", "Ag1": "4 Si at 2.61 Å, 4 Ag at 3.10 Å and 4 La at 3.44 Å", "Ag2": "5 Si (1 at 2.50 and 4 at 2.56 Å) and 4 La at 3.34 Å", "Si1": "4 Ag at 2.56 Å, 4 Si at 3.10 Å and 4 La at 3.38 Å", "Si2": "5 Ag (1 at 2.50 and 4 at 2.61 Å) and 4 La at 3.34 Å"}, "lowest_mixture_of_other_formulas": [{"formula": "LaAgSi2", "space_group": "Cmcm", "share_of_atoms": 0.8, "formation_energy_eV_per_atom": -0.581, "structure_is_from": "the Materials Project"}, {"formula": "Ag", "share_of_atoms": 0.2}], "energy_above_that_mixture_meV_per_atom": 113}, "measured": ["Measured on LaSi2Ag2 (I4/mmm): volume 19.63 Å³/atom (diffraction)."], "structure": {"origin_choice": 2, "cell": {"a": 4.383, "c": 10.449}, "sites": [["La", "2c", 0.25, 0.25, 0.2543], ["Ag", "2a", 0.75, 0.25, 0], ["Ag", "2c", 0.25, 0.25, 0.626], ["Si", "2b", 0.75, 0.25, 0.5], ["Si", "2c", 0.25, 0.25, 0.865]], "relaxed_in": "r²SCAN", "before_relaxation": {"source": "a guess, made by putting other elements into a known structure and scaling its cell", "space_group": "P4/nmm", "origin_choice": 2, "cell": {"a": 4.351, "c": 10.243}, "sites": [["La", "2c", 0.25, 0.25, 0.239], ["Ag", "2a", 0.75, 0.25, 0], ["Ag", "2c", 0.25, 0.25, 0.6303], ["Si", "2b", 0.75, 0.25, 0.5], ["Si", "2c", 0.25, 0.25, 0.8785]]}}, "notes_on_the_results": {"notes": ["DFT reaches this structure both by itself and after a learned potential has taken the relaxation's first steps. No distortion of lower symmetry was looked for, except any that an order of spins or orbitals brings, so the crystal may be unstable against one.", "The crystal lies 139 meV per atom above another structure of this formula, a measured one (COD 1509662) in space group I4/mmm. That structure has a formation energy of −0.491 eV per atom and 19.7 Å³ per atom, and is listed with 5 atoms in its primitive cell. On its own mesh of k-points, that structure's gap is zero in r²SCAN.", "No lower state came from starting with parallel or opposed spins."]}, "run_times": {"relaxation_and_ground_state": ["The learned potential PET-MAD, first guess at the structure, which DFT may not use (10 atoms): 14 s on 4 vCPUs (Intel Xeon).", "r²SCAN single point, 9 runs (10 atoms): from 11 s (192 k-points, light settings) to 39 s (192 k-points, spin-polarised, light settings) on 4 vCPUs (Intel Xeon), summing to 3.3 min.", "r²SCAN single point, 4 runs (20 atoms, spin-polarised, light settings): from 5 s (98 k-points) to 11 s (96 k-points) on 16 vCPUs (AMD EPYC), summing to 32 s.", "r²SCAN relaxation, 2 runs (10 atoms, 5 steps): 4 s (196 k-points) and 6 s (432 k-points) on 16 vCPUs (AMD EPYC).", "r²SCAN relaxation (10 atoms, 72 k-points, 5 steps): 18 s on 4 vCPUs (Intel Xeon).", "r²SCAN single point with band energies (10 atoms, 256 k-points, bands at 115 k-points): 16 s on 16 vCPUs (Intel Xeon).", "Together these used 31 vCPU-minutes."]}}